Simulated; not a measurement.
{"series": "Atoms on an inner site of N, in monolayer MoSi₂N₄", "what_changes": "what is put in", "about": "These values are gathered from the members' own records, and the series may have further members that aren't given here. A pair of members is compared in the methods that have both. The methods disagree on it if two put it in opposite orders, each by more than any stated margin, and it's otherwise too close to tell if one is within that margin. Signs are counted likewise. A percentage is null where the mean size is within the margin. Agreement between methods doesn't show that they're right.", "quantities": [{"quantity": "the neutral defect's formation energy, with every element from its own phase, in eV", "methods_and_checks": ["Plane-wave DFT, of single defects or pairs in free-standing monolayers, in cells of 72 to 252 sites at Γ, with no spin–orbit coupling. Each charge's lowest shape and spin was searched for, and charged cells are corrected to a lone defect. HSE06, r²SCAN+rVV10 and rev-vdW-DF2 are relaxed on their own lattices. The screened hybrid, whose exact exchange follows the sheet's screening, is a single point on HSE06's structure. X_Y is X on a site of Y, v a vacancy, ad an adatom and i an interstitial. The levels missed their lab check, by about 15% of the gap against 12 that were measured on substrates, and ordered those no better than chance. HSE06's type of doping was right in 24 of 26 cases. No formation energy was checked against a measurement."], "members": [{"member": "v_N(inner)", "HSE06": 4.11, "r²SCAN+rVV10": 4.46, "rev-vdW-DF2": 4.22}, {"member": "C_N(inner)", "note": "A carrier spreads over the cell, so this value depends on the cell's size. In r²SCAN+rVV10 it moves by +0.08 eV from Γ to the zone's boundary.", "HSE06": 3.15, "r²SCAN+rVV10": 3.18, "rev-vdW-DF2": 2.97}, {"member": "O_N(inner)", "note": "A carrier spreads over the cell, so this value depends on the cell's size. In r²SCAN+rVV10 it moves by +0.21 eV from Γ to the zone's boundary.", "r²SCAN+rVV10": -0.59, "rev-vdW-DF2": -0.57}, {"member": "F_N(inner)", "note": "At the charge 0 the same atoms were 0.5 eV lower as another defect, in HSE06, which isn't counted.", "HSE06": 1.25, "r²SCAN+rVV10": 1.02, "rev-vdW-DF2": 0.87}, {"member": "Si_N(inner)", "note": "At the charge 0, r²SCAN+rVV10 has another shape or spin than HSE06, and rev-vdW-DF2 starts from that. At the charge 0 the same atoms were 0.8 eV lower as another defect, in HSE06, which isn't counted.", "HSE06": 6.67, "r²SCAN+rVV10": 7.03, "rev-vdW-DF2": 6.49}, {"member": "P_N(inner)", "HSE06": 3.37, "r²SCAN+rVV10": 3.72, "rev-vdW-DF2": 3.42}, {"member": "S_N(inner)", "HSE06": 3.12, "r²SCAN+rVV10": 3.26, "rev-vdW-DF2": 3.01}, {"member": "Cl_N(inner)", "HSE06": 4.07, "r²SCAN+rVV10": 3.89, "rev-vdW-DF2": 3.4}, {"member": "Se_N(inner)", "HSE06": 4.63, "r²SCAN+rVV10": 4.83, "rev-vdW-DF2": 4.55}, {"member": "Mo_N(inner)", "HSE06": 6.98, "r²SCAN+rVV10": 7.45, "rev-vdW-DF2": 6.9}, {"member": "Te_N(inner)", "HSE06": 8.08, "r²SCAN+rVV10": 8.35, "rev-vdW-DF2": 7.77}]}, {"quantity": "the (+1/0) level, in eV above the middle of each method's own gap", "methods_and_checks": ["Plane-wave DFT, of single defects or pairs in free-standing monolayers, in cells of 72 to 252 sites at Γ, with no spin–orbit coupling. Each charge's lowest shape and spin was searched for, and charged cells are corrected to a lone defect. HSE06, r²SCAN+rVV10 and rev-vdW-DF2 are relaxed on their own lattices. The screened hybrid, whose exact exchange follows the sheet's screening, is a single point on HSE06's structure. X_Y is X on a site of Y, v a vacancy, ad an adatom and i an interstitial. The levels missed their lab check, by about 15% of the gap against 12 that were measured on substrates, and ordered those no better than chance. HSE06's type of doping was right in 24 of 26 cases. No formation energy was checked against a measurement."], "members": [{"member": "v_N(inner)", "note": "HSE06's gap is 2.28 eV.", "HSE06": -0.3, "screened hybrid": -0.3, "r²SCAN+rVV10": -0.35, "rev-vdW-DF2": -0.33}, {"member": "C_N(inner)", "note": "No such level was found in or near the gap."}, {"member": "O_N(inner)", "note": "HSE06's gap is 2.28 eV. A carrier spreads over the cell, so this is a shallow, band-like level whose depth is mostly set by the cell's size, above all in the screened hybrid. In r²SCAN+rVV10 it moves by +0.21 eV from Γ to the zone's boundary.", "HSE06": 0.64, "screened hybrid": 0.66, "r²SCAN+rVV10": 0.53, "rev-vdW-DF2": 0.48}, {"member": "F_N(inner)", "note": "HSE06's gap is 2.28 eV. At the charge 0 the same atoms were 0.5 eV lower as another defect, in HSE06, which isn't counted.", "HSE06": 0.08, "screened hybrid": 0.15, "r²SCAN+rVV10": 0.01, "rev-vdW-DF2": -0.32}, {"member": "Si_N(inner)", "note": "HSE06's gap is 2.28 eV. The defect overlaps its images, so this value depends on the cell's size. At the charge 0, r²SCAN+rVV10 has another shape or spin than HSE06, and rev-vdW-DF2 starts from that. At the charge +1 the same atoms were 1.1 eV lower as another defect, in r²SCAN+rVV10's rough search, which isn't counted. At the charge 0 the same atoms were 0.8 eV lower as another defect, in HSE06, which isn't counted.", "HSE06": -1.44}, {"member": "P_N(inner)", "note": "No such level was found in or near the gap."}, {"member": "S_N(inner)", "note": "HSE06's gap is 2.28 eV.", "HSE06": 0.15, "screened hybrid": 0.04, "r²SCAN+rVV10": -0.06, "rev-vdW-DF2": -0.1}, {"member": "Cl_N(inner)", "note": "HSE06's gap is 2.28 eV.", "HSE06": -0.3, "screened hybrid": -0.24, "r²SCAN+rVV10": -0.38, "rev-vdW-DF2": -0.7}, {"member": "Se_N(inner)", "note": "HSE06's gap is 2.28 eV.", "HSE06": -0.35, "r²SCAN+rVV10": -0.55, "rev-vdW-DF2": -0.58}, {"member": "Mo_N(inner)", "note": "HSE06's gap is 2.28 eV.", "HSE06": -0.92, "screened hybrid": -0.94, "r²SCAN+rVV10": -0.92, "rev-vdW-DF2": -0.81}, {"member": "Te_N(inner)", "note": "HSE06's gap is 2.28 eV.", "HSE06": -0.95, "screened hybrid": -1.04, "r²SCAN+rVV10": -1.13, "rev-vdW-DF2": -1.12}]}, {"quantity": "the (0/-1) level, in eV above the middle of each method's own gap", "methods_and_checks": ["Plane-wave DFT, of single defects or pairs in free-standing monolayers, in cells of 72 to 252 sites at Γ, with no spin–orbit coupling. Each charge's lowest shape and spin was searched for, and charged cells are corrected to a lone defect. HSE06, r²SCAN+rVV10 and rev-vdW-DF2 are relaxed on their own lattices. The screened hybrid, whose exact exchange follows the sheet's screening, is a single point on HSE06's structure. X_Y is X on a site of Y, v a vacancy, ad an adatom and i an interstitial. The levels missed their lab check, by about 15% of the gap against 12 that were measured on substrates, and ordered those no better than chance. HSE06's type of doping was right in 24 of 26 cases. No formation energy was checked against a measurement."], "members": [{"member": "v_N(inner)", "note": "HSE06's gap is 2.28 eV.", "HSE06": 0.51, "screened hybrid": 0.51, "rev-vdW-DF2": 0.5}, {"member": "C_N(inner)", "note": "HSE06's gap is 2.28 eV. A carrier spreads over the cell, so this is a shallow, band-like level whose depth is mostly set by the cell's size, above all in the screened hybrid. In r²SCAN+rVV10 it moves by -0.08 eV from Γ to the zone's boundary.", "HSE06": -0.64, "screened hybrid": -0.61, "r²SCAN+rVV10": -0.53}, {"member": "O_N(inner)", "note": "HSE06's gap is 2.28 eV. A carrier spreads over the cell at one of the two charges, so this value depends on the cell's size. In r²SCAN+rVV10 it moves by -0.22 eV from Γ to the zone's boundary. At the charge -1 the carrier is lower when spread over the cell in HSE06 and r²SCAN+rVV10, where a higher state that holds it is counted.", "HSE06": 1.55, "screened hybrid": 1.5, "r²SCAN+rVV10": 1.35, "rev-vdW-DF2": 0.99}, {"member": "F_N(inner)", "note": "HSE06's gap is 2.28 eV. At the charge -1, r²SCAN+rVV10 has another shape or spin than HSE06, and rev-vdW-DF2 starts from that. At the charge 0 the same atoms were 0.5 eV lower as another defect, in HSE06, which isn't counted.", "HSE06": 1.04, "screened hybrid": 1.06, "r²SCAN+rVV10": 1.08, "rev-vdW-DF2": 1.07}, {"member": "Si_N(inner)", "note": "HSE06's gap is 2.28 eV. At the charge 0, r²SCAN+rVV10 has another shape or spin than HSE06, and rev-vdW-DF2 starts from that. At the charge 0 the same atoms were 0.8 eV lower as another defect, in HSE06, which isn't counted. At the charge -1 the same atoms were 0.2 eV lower as another defect, in HSE06, which isn't counted."}, {"member": "P_N(inner)", "note": "HSE06's gap is 2.28 eV. At the charge -1 the carrier is lower when spread over the cell in HSE06, where a higher state that holds it is counted.", "HSE06": 1.54, "screened hybrid": 1.43, "r²SCAN+rVV10": 1.3, "rev-vdW-DF2": 1.27}, {"member": "S_N(inner)", "note": "HSE06's gap is 2.28 eV.", "HSE06": 0.68, "screened hybrid": 0.73, "r²SCAN+rVV10": 0.6, "rev-vdW-DF2": 0.26}, {"member": "Cl_N(inner)", "note": "No such level was found in or near the gap."}, {"member": "Se_N(inner)", "note": "HSE06's gap is 2.28 eV.", "screened hybrid": 0.51, "r²SCAN+rVV10": 0.38, "rev-vdW-DF2": 0.04}, {"member": "Mo_N(inner)", "note": "HSE06's gap is 2.28 eV.", "HSE06": 0.78, "screened hybrid": 0.81, "r²SCAN+rVV10": 0.71, "rev-vdW-DF2": 0.52}, {"member": "Te_N(inner)", "note": "HSE06's gap is 2.28 eV.", "HSE06": 0.04, "screened hybrid": 0.12, "r²SCAN+rVV10": -0.01, "rev-vdW-DF2": -0.35}]}]}